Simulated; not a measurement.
{"formula": "Hf2Ti3Ir", "space_group": "P6_3/mmc", "property": "Mössbauer parameters", "of": {"nucleus": "193Ir"}, "method": {"name": "r²SCAN", "program": "dft", "known_error": "These runs use the DFT code's usual PAW data, as the ground state did."}, "notes": ["The hyperfine field rests on the calculated magnetic order, leaves out its orbital and dipolar parts, which can be as large, and isn't given as a value. It has hardly been tested at this nucleus, and may be several times off.", "Spin–orbit coupling is left out, which can move the gradients at and beside Hf and Ir. In our tests it moved some heavy elements' by next to nothing, and Bi's in Bi₂Se₃ by over half.", "The gradients are those of the magnetic state, whose order, uneven filling of the orbitals or slight distortion can give a site a gradient or an asymmetry that the structure's symmetry forbids."], "caution": "The crystal's structure or ground state is in some doubt; see the notes after the results.", "values": {"sites": {"Ir": {"isomer_shift_mm_per_s": 2.26, "quadrupole_splitting_mm_per_s": 4.2, "Vzz_1e21_V_per_m2": 27.3, "asymmetry": 0, "Vzz_axis": "along c", "contact_hyperfine_field_T": null}}}, "structure": {"cell": {"a": 5.51, "c": 8.222}, "sites": [["Hf", "4f", "1/3", "2/3", 0.0643], ["Ti", "6h", 0.831, 0.662, 0.25], ["Ir", "2a", 0, 0, 0]], "relaxed_in": "r²SCAN", "starting_structure": "a guess, made by putting other elements into another crystal's structure, and relaxing or resizing it with learned potentials"}, "ground_state": {"method": "r²SCAN", "program": "dft", "energy_above_hull_meV_per_atom": 0, "magnetic_order": "ferromagnetic", "kind_of_order_is_decided_in_this_method": false}, "notes_on_the_results": {"notes": ["The parameters are for atoms at rest. Velocities are for the γ ray of 73 keV. The splitting has the sign of eQVzz, for the ground level's tabulated quadrupole moment Q of +751 mb (Stone, IAEA, INDC(NDS)-0833, 2021).", "At Ir the calculation gives a contact hyperfine field of −11.2 T, counted as positive along the crystal's net spin moment.", "By Löwdin's projections in the DFT code, Ir's d orbitals hold 7.99 electrons, and dxy + dx²−y² − (dxz + dyz)/2 − dz² is −0.07, with z along the axis of Vzz. These counts move charge from anions to cations, so they compare only between sites with like neighbours, and to about 0.03 electron. A positive imbalance makes Vzz more positive, but uneven p orbitals, which aren't counted, often outweigh it.", "The isomer shift is against Ir metal, from the density at the nucleus by a straight line that is fitted to the measured shifts of 7 sites. So few sites make the known error itself unsure, and five of them are complex ions, which we calculated in salts of our own choice.", "The remaining notes are on the crystal's structure and ground state.", "The magnetic order is undecided, since the lowest states are too close to rank with confidence. DFT often gives a metal weak moments that the real one lacks, so this one's may not be real.", "We don't give the band gap with spin–orbit coupling, which is in doubt."]}, "run_times": {"this_property": ["r²SCAN single point with electric field gradients (12 atoms, 1,152 k-points, spin-polarised): 9.1 min on 4 vCPUs (Intel Xeon).", "r²SCAN single point with electric field gradients on a coarser k-mesh as a check (12 atoms, 486 k-points, spin-polarised): 2.0 min on 4 vCPUs (Intel Xeon).", "r²SCAN single point (12 atoms, 486 k-points, spin-polarised): 34 s on 16 vCPUs (AMD EPYC).", "Together these used 53 vCPU-minutes."]}}